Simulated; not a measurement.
{"material": "Fd-3m LaNi₂(111) on P6₃/mmc Nd(0001)", "family": "joints between two conductors", "design": {"substrate": "Nd", "film": "LaNi2", "fit": 1}, "method": "One abrupt interface between two stoichiometric slabs in vacuum, at 0 K, with the film strained to the substrate. Indices are on the axes of each space group's standard setting. Each crystal was relaxed beforehand in r²SCAN+rVV10 in VASP. The learned potential PET-MAD ranked its faces and endings, and with D3 chose the arrangement, and but for magnetic metals and some other magnets set the film's thinning and inner displacements and each slab's far face, which DFT holds as they are. r²SCAN+rVV10 in our DFT code (PAW, 480 eV, dipole correction) relaxed up to 6 Å on each side of the interface, and the same atoms of each slab alone, for up to three pairs of endings. The values are those of the pair with the highest work of separation less the cost of its two cuts, which is the potential's less what the bare slabs gain in DFT.", "check_against_measurements": {"summary": "The works were compared with published values for 30 pairs. The 6 pairs of solid elements, whose values rest on estimated surface energies, were 0.27 J/m² off (root mean square), but the 24 of a metal on a carbide, nitride or boride, mostly measured as liquid drops and then raised by 28% (the median by which the solid metals' calculated surface energies exceed their liquids' measured surface tensions), were 1.3 J/m² too high on average, and their differences hardly beat predicting none (1.15 against 1.26 J/m²). The work functions of 41 faces, nearly all of elements, were 0.31 eV off, and 0.11 eV too low on average. Works between other compounds, and the distance, are unchecked. About a fifth of the library was added after this comparison: most of its magnets, ordered alloys and semimetals, every crystal of over 24 atoms, and those with Pr, Nd or a noble gas.", "properties": {"work of separation": {"bar": "missed, with an error in a change of 1.18 J/m², against a bar of 0.45 and 1.44 for predicting no change", "least_change_taken_as_resolved": "1.45 J/m²"}, "contact potential": {"bar": "missed, with an error in a change of 0.41 eV, against a bar of 0.30 and 0.82 for predicting no change", "least_change_taken_as_resolved": "0.45 eV"}}}, "warnings": ["The 4f electrons of Nd are held in the core, as for a trivalent atom, by pslibrary's PAW files with an added f projector that was set by agreement with VASP.", "Nothing tests how far the two crystals would react in time, or whether this interface could be grown. Other faces, endings or oxygen contents can give very different values."], "caution": "Some of these results are doubtful; see the notes after them.", "substrate": {"formula": "Nd", "space_group": "P6_3/mmc", "lattice_lengths_A": [3.691, 3.691, 11.843], "face": "(0001)", "cells_in_the_ending": 1, "outer_planes_before_relaxing": "Nd, Nd at 3.0 Å", "bare_work_function_eV": 3.36}, "film": {"formula": "LaNi2", "space_group": "Fd-3m", "lattice_lengths_A": [7.277, 7.277, 7.277], "face": "(111)", "cells_in_the_ending": 1, "outer_planes_before_relaxing": "Ni, La at 0.5 Å, Ni₃ at 2.1 Å", "on_the_relaxed_bare_face": "each element's outermost atom lies at a depth of 0.0 Å for La and 0.6 Å for Ni", "note": "The lattice lengths are the unstrained crystal's, and the bare levels the strained film's.", "bare_work_function_eV": 3.34}, "fit": "7 cells of LaNi₂(111) on 13 of Nd(0001), with [3-1-2] along [7-5-20], in 153.4 Å² and 178 atoms; the film is strained by −2.2% and −2.2% in the plane and +2.6% along its normal", "values": {"work_of_separation_J_per_m2": 2.0, "shortest_distance_across_A": 2.79, "contact_potential_eV": -0.02}, "standard_errors": {}, "definitions": {"work_of_separation_J_per_m2": "The energy to part the interface into two relaxed slabs, with the film still strained.", "shortest_distance_across_A": "The shortest distance between an atom of the substrate and one of the film.", "contact_potential_eV": "The film's work function less the substrate's, on the bare faces that join."}, "search": ["the learned potential PET-MAD, with D3's dispersion, relaxed 32 placings of 2 pairs of endings, and has a work of separation of 2.14 J/m² for this one", "Nd ends, before relaxing and in one cell of its face, in Nd, Nd at 3.0 Å", "LaNi₂ ends, before relaxing and in one cell of its face, in Ni, La at 0.5 Å, Ni₃ at 2.1 Å", "the potential has no spin, and was given La in place of Nd"], "other_endings": ["in the same DFT with LaNi₂ ending in La, Ni₃ at 1.6 Å, which ranks 0.64 J/m² behind: contact potential −0.85 eV and work of separation 1.36 J/m², with a bare work function of 2.51 eV for LaNi₂ and Ni–Nd nearest across (its joined cell's furthest atom, of La, moved 1.79 Å; less sure, for a rearranged joined cell and a slab that may have changed form)"], "bonding": "shortest distance across 2.79 Å (Ni–Nd, the film's atom first); contacts within 1.17 times their covalent radii and 0.7 Å of both atoms' shortest: Ni–Nd 18.9 per nm² at 2.79–3.55 Å, La–Nd 8.5 per nm² at 3.17–3.87 Å", "structure": {"cell_A": [[-3.691, 12.785, 0.0], [-9.227, -9.589, 0.0], [0.0, 0.0, 38.4]], "symbols": "Nd Nd Nd Nd Nd Nd Nd Nd Nd Nd Nd Nd Nd Nd Nd Nd Nd Nd Nd Nd Nd Nd Nd Nd Nd Nd Nd Nd Nd Nd Nd Nd Nd Nd Nd Nd Nd Nd Nd Nd Nd Nd Nd Nd Nd Nd Nd Nd Nd Nd Nd Nd La Ni Ni Ni La Ni La Ni Ni Ni La Ni La Ni Ni Ni La Ni La Ni Ni Ni La Ni La Ni Ni Ni La Ni La Ni Ni Ni La Ni La Ni Ni Ni La Ni La Ni Ni Ni La Ni La Ni Ni Ni La Ni La Ni Ni Ni La Ni La Ni Ni Ni La Ni La Ni Ni Ni La Ni La Ni Ni Ni La Ni La Ni Ni Ni La Ni La Ni Ni Ni La Ni La Ni Ni Ni La Ni La Ni Ni Ni La Ni La Ni Ni Ni La Ni La Ni Ni Ni La Ni La Ni Ni Ni La Ni La Ni Ni Ni La Ni", "substrate_atoms": 52, "positions_from_the_learned_potential_A": [[-7.37, -4.27, 7.52], [-7.37, -6.4, 10.34], [-5.41, -5.36, 13.51], [-7.4, -6.25, 16.07], [-9.22, -1.08, 7.52], [-9.21, -3.21, 10.34], [-7.34, -2.82, 13.96], [-9.96, -4.2, 17.75], [-11.06, 2.12, 7.52], [-11.06, -0.01, 10.34], [-9.16, 0.57, 13.18], [-9.21, -0.79, 15.95], [-5.52, -1.08, 7.52], [-5.52, -3.21, 10.34], [-3.49, -2.44, 13.58], [-4.44, -4.23, 17.82], [-7.37, 2.12, 7.52], [-7.37, -0.01, 10.34], [-5.49, 0.56, 13.47], [-7.34, 0.29, 18.5], [-9.22, 5.32, 7.52], [-9.21, 3.19, 10.34], [-7.57, 3.74, 13.01], [-9.92, 2.78, 16.06], [-3.68, 2.12, 7.52], [-3.68, -0.01, 10.34], [-1.93, 0.78, 13.45], [-4.64, -0.93, 16.08], [-5.52, 5.32, 7.52], [-5.52, 3.19, 10.34], [-4.08, 4.2, 13.67], [-6.57, 2.25, 15.95], [-7.37, 8.51, 7.52], [-7.37, 6.38, 10.34], [-5.46, 7.19, 12.86], [-7.44, 5.5, 15.61], [-9.22, -7.47, 7.52], [-12.9, 3.19, 10.34], [-11.22, 4.15, 13.46], [-0.66, -0.53, 16.08], [-1.83, 5.32, 7.52], [-1.83, 3.19, 10.34], [-9.36, -5.27, 13.55], [-2.43, 2.64, 15.94], [-3.68, 8.51, 7.52], [-3.68, 6.38, 10.34], [-2.04, 7.0, 13.94], [-4.89, 5.0, 18.05], [-1.83, -1.08, 7.52], [-5.52, 9.58, 10.34], [-3.23, 10.26, 13.75], [-5.31, 8.31, 15.8], [-5.26, 4.7, 30.88], [-2.75, 4.94, 29.31], [-4.18, 6.97, 29.31], [-3.81, 2.63, 29.31], [-5.25, 4.69, 27.73], [-2.88, 6.36, 27.14], [-2.61, 3.47, 26.61], [-3.01, 7.81, 25.04], [-10.79, -3.84, 25.03], [-4.07, 5.52, 25.03], [-2.65, 3.89, 23.34], [-5.26, 4.69, 22.85], [-2.85, 6.4, 20.64], [-2.39, 2.02, 20.83], [-3.97, 4.02, 20.71], [-1.28, 4.25, 20.74], [-2.94, 8.98, 18.04], [-2.49, 3.63, 18.76], [-2.36, 0.59, 30.88], [-9.07, -8.76, 29.31], [-1.28, 2.87, 29.31], [-4.6, 11.31, 29.31], [-2.35, 0.58, 27.73], [-9.2, -7.33, 27.14], [-12.63, 2.56, 26.61], [-9.33, -5.89, 25.04], [-7.89, -7.95, 25.03], [-1.17, 1.41, 25.03], [-12.68, 2.54, 23.46], [-2.36, 0.61, 22.97], [-9.24, -7.32, 22.34], [-3.32, 10.7, 20.83], [-1.06, -0.04, 20.82], [-11.46, 3.41, 20.9], [-9.15, -7.66, 18.94], [-12.61, 2.39, 18.8], [-9.48, -4.44, 30.88], [-6.96, -4.2, 29.31], [-8.4, -2.16, 29.31], [-8.03, -6.5, 29.31], [-9.46, -4.44, 27.73], [-7.09, -2.77, 27.14], [-6.83, -5.66, 26.61], [-7.23, -1.32, 25.04], [-5.78, -3.38, 25.03], [-8.29, -3.61, 25.03], [-6.8, -5.66, 23.45], [-9.42, -4.46, 22.89], [-7.1, -2.77, 22.29], [-10.44, 5.64, 20.82], [-8.15, -5.09, 20.76], [-5.64, -4.86, 20.69], [-7.17, -2.91, 18.91], [-6.99, -5.65, 18.76], [-3.15, 9.26, 30.88], [-9.86, -0.09, 29.31], [-11.3, 1.95, 29.31], [-10.93, -2.39, 29.31], [-3.14, 9.26, 27.73], [-9.99, 1.34, 27.14], [-9.73, -1.55, 26.61], [-10.13, 2.78, 25.04], [-8.68, 0.73, 25.03], [-11.19, 0.5, 25.03], [-10.04, -1.82, 23.34], [-3.16, 9.24, 22.88], [-9.97, 1.27, 22.42], [-9.46, -3.04, 20.71], [-11.03, -0.76, 20.76], [-8.54, -0.7, 20.84], [-10.06, 1.82, 19.15], [-9.73, -1.49, 18.82], [-10.27, 4.24, 30.88], [-7.76, 4.48, 29.31], [-9.19, 6.52, 29.31], [-8.82, 2.18, 29.31], [-10.25, 4.24, 27.73], [-7.88, 5.91, 27.14], [-7.62, 3.01, 26.61], [-8.02, 7.35, 25.04], [-6.57, 5.3, 25.03], [-9.08, 5.06, 25.03], [-7.6, 3.05, 23.46], [-10.26, 4.24, 22.97], [-7.83, 6.0, 22.24], [-7.45, 1.6, 20.85], [-8.94, 3.62, 20.93], [-6.38, 3.82, 20.71], [-8.42, 5.42, 18.96], [-7.36, 3.01, 18.69], [-4.47, -3.98, 30.88], [-5.65, 9.05, 29.31], [-3.39, -1.7, 29.31], [-6.71, 6.74, 29.31], [-4.45, -3.98, 27.73], [-5.78, 10.47, 27.14], [-5.51, 7.58, 26.61], [-2.22, -0.87, 25.04], [-4.46, 9.86, 25.03], [-3.28, -3.15, 25.03], [-5.13, 7.38, 23.31], [-4.42, -4.03, 22.93], [-5.83, 10.36, 22.33], [-5.54, 6.11, 20.63], [-6.9, 8.18, 20.65], [-4.42, 8.55, 20.63], [-2.16, -2.01, 19.01], [-5.6, 7.61, 18.65], [-7.37, 0.13, 30.88], [-4.86, 0.37, 29.31], [-6.29, 2.41, 29.31], [-5.92, -1.93, 29.31], [-7.35, 0.13, 27.73], [-4.98, 1.8, 27.14], [-4.72, -1.1, 26.61], [-5.12, 3.24, 25.04], [-3.67, 1.19, 25.03], [-6.18, 0.96, 25.03], [-4.74, -1.09, 23.48], [-7.39, 0.1, 22.97], [-4.95, 1.83, 22.27], [-4.63, -2.63, 20.77], [-6.04, -0.5, 20.87], [-3.52, -0.31, 20.89], [-4.18, 1.52, 18.92], [-4.85, -1.24, 18.86]], "relaxed_positions_A": [[-7.37, -4.27, 7.52], [-7.37, -6.4, 10.34], [-5.54, -5.36, 13.14], [-6.99, -5.66, 16.16], [-9.22, -1.08, 7.52], [-9.21, -3.21, 10.34], [-7.28, -2.15, 13.94], [-9.85, -3.63, 17.57], [-11.06, 2.12, 7.52], [-11.06, -0.01, 10.34], [-9.23, 1.21, 13.22], [-9.5, -0.11, 16.04], [-5.52, -1.08, 7.52], [-5.52, -3.21, 10.34], [-3.66, -2.39, 13.45], [-4.13, -3.74, 18.03], [-7.37, 2.12, 7.52], [-7.37, -0.01, 10.34], [-5.61, 0.88, 13.27], [-7.01, 0.56, 18.34], [-9.22, 5.32, 7.52], [-9.21, 3.19, 10.34], [-7.47, 4.22, 13.1], [-9.33, 3.71, 16.16], [-3.68, 2.12, 7.52], [-3.68, -0.01, 10.34], [-1.96, 0.99, 13.37], [-4.1, -0.49, 16.18], [-5.52, 5.32, 7.52], [-5.52, 3.19, 10.34], [-3.92, 4.33, 13.57], [-6.18, 2.75, 16.04], [-7.37, 8.51, 7.52], [-7.37, 6.38, 10.34], [-5.39, 7.49, 12.98], [-6.92, 6.24, 15.69], [-9.22, -7.47, 7.52], [-12.9, 3.19, 10.34], [-11.26, 4.42, 13.35], [0.2, -0.28, 16.23], [-1.83, 5.32, 7.52], [-1.83, 3.19, 10.34], [-9.31, -5.18, 13.41], [-1.98, 3.03, 16.16], [-3.68, 8.51, 7.52], [-3.68, 6.38, 10.34], [-1.99, 7.33, 13.89], [-4.44, 5.47, 18.06], [-1.83, -1.08, 7.52], [-5.52, 9.58, 10.34], [-3.52, 10.61, 13.37], [-4.9, 8.98, 15.96], [-4.93, 5.14, 30.98], [-2.41, 5.38, 29.41], [-3.85, 7.42, 29.41], [-3.48, 3.08, 29.41], [-4.91, 5.14, 27.83], [-2.54, 6.81, 27.24], [-2.28, 3.92, 26.71], [-2.67, 8.25, 25.14], [-10.46, -3.39, 25.13], [-3.74, 5.97, 25.13], [-2.33, 4.18, 23.47], [-4.92, 5.14, 22.95], [-2.54, 6.78, 20.98], [-2.09, 2.46, 20.89], [-3.68, 4.44, 20.79], [-0.94, 4.68, 20.82], [-2.72, 9.32, 18.35], [-2.16, 4.04, 18.87], [-2.03, 1.03, 30.98], [-8.74, -8.32, 29.41], [-0.95, 3.31, 29.41], [-4.27, 11.75, 29.41], [-2.01, 1.03, 27.83], [-8.87, -6.89, 27.24], [-12.29, 3.0, 26.71], [-9.0, -5.45, 25.14], [-7.56, -7.5, 25.13], [-0.84, 1.86, 25.13], [-12.32, 2.97, 23.56], [-2.04, 1.05, 23.05], [-8.91, -6.89, 22.4], [-2.96, 11.14, 20.94], [-0.72, 0.44, 20.92], [-11.11, 3.86, 20.97], [-8.81, -7.08, 18.97], [-12.28, 2.92, 18.99], [-9.15, -3.99, 30.98], [-6.63, -3.75, 29.41], [-8.06, -1.71, 29.41], [-7.69, -6.06, 29.41], [-9.13, -3.99, 27.83], [-6.76, -2.32, 27.24], [-6.49, -5.22, 26.71], [-6.89, -0.88, 25.14], [-5.45, -2.93, 25.13], [-7.96, -3.17, 25.13], [-6.49, -5.21, 23.55], [-9.12, -4.01, 22.99], [-6.75, -2.31, 22.34], [-10.09, 6.09, 20.92], [-7.82, -4.65, 20.86], [-5.3, -4.4, 20.81], [-6.96, -2.54, 19.01], [-6.61, -5.23, 18.89], [-2.82, 9.71, 30.98], [-9.53, 0.36, 29.41], [-10.96, 2.4, 29.41], [-10.59, -1.95, 29.41], [-2.8, 9.7, 27.83], [-9.66, 1.79, 27.24], [-9.39, -1.11, 26.71], [-9.79, 3.23, 25.14], [-8.35, 1.18, 25.13], [-10.86, 0.94, 25.13], [-9.61, -1.32, 23.48], [-2.82, 9.67, 22.99], [-9.6, 1.73, 22.47], [-9.17, -2.6, 20.77], [-10.68, -0.35, 20.9], [-8.2, -0.24, 20.88], [-9.69, 2.2, 19.19], [-9.42, -1.02, 18.9], [-9.94, 4.68, 30.98], [-7.42, 4.92, 29.41], [-8.86, 6.96, 29.41], [-8.48, 2.62, 29.41], [-9.92, 4.68, 27.83], [-7.55, 6.35, 27.24], [-7.28, 3.46, 26.71], [-7.68, 7.8, 25.14], [-6.24, 5.74, 25.13], [-8.75, 5.51, 25.13], [-7.25, 3.51, 23.56], [-9.92, 4.68, 23.05], [-7.51, 6.44, 22.33], [-7.11, 2.0, 20.85], [-8.58, 4.05, 21.0], [-6.05, 4.27, 20.79], [-7.98, 5.87, 19.08], [-6.94, 3.38, 18.77], [-4.14, -3.53, 30.98], [-5.31, 9.49, 29.41], [-3.06, -1.26, 29.41], [-6.38, 7.19, 29.41], [-4.12, -3.54, 27.83], [-5.44, 10.92, 27.24], [-5.18, 8.02, 26.71], [-1.88, -0.42, 25.14], [-4.13, 10.31, 25.13], [-2.95, -2.71, 25.13], [-4.91, 7.89, 23.47], [-4.1, -3.56, 23.03], [-5.5, 10.85, 22.38], [-5.19, 6.54, 20.74], [-6.56, 8.64, 20.77], [-4.11, 8.98, 20.79], [-1.83, -1.43, 19.03], [-5.31, 8.05, 18.8], [-7.04, 0.57, 30.98], [-4.52, 0.82, 29.41], [-5.96, 2.85, 29.41], [-5.58, -1.49, 29.41], [-7.02, 0.57, 27.83], [-4.65, 2.24, 27.24], [-4.39, -0.65, 26.71], [-4.78, 3.69, 25.14], [-3.34, 1.63, 25.13], [-5.85, 1.4, 25.13], [-4.41, -0.63, 23.59], [-7.05, 0.55, 23.04], [-4.66, 2.25, 22.3], [-4.28, -2.18, 20.86], [-5.74, -0.05, 20.9], [-3.22, 0.15, 20.95], [-3.94, 1.98, 18.95], [-4.55, -0.82, 18.94]], "largest_force_eV_per_A": 0.067}, "notes_on_the_results": {"warnings": ["The joined cell has rearranged, moving an atom of Nd in Nd by 2.2 Å and an atom of La in LaNi₂ by 2.7 Å, and another search could end elsewhere.", "The crystals have begun to react or mix, and the values include that. These atoms have lost at least half of their shortest bonds to their own crystal, and are bonded to the other: 2 Nd of Nd (from Nd to Ni).", "In the joined cell, through much of the slab of Nd, some distances between neighbours have changed by about 0.5 Å beyond any strain, so it may no longer have the structure that is named.", "Alone, the slab of LaNi₂ has rearranged, moving an atom of La by 3.1 Å, much as in the joined cell. Its bare levels are that slab's, and the work is measured against it."]}, "run_times": ["structure search with the learned potential PET-MAD and D3 (178 atoms): 475 s on 16 vCPUs (AMD EPYC).", "r²SCAN+rVV10 relaxation of a slab in our DFT code, 4 runs (178 atoms): 1,959 to 3,879 s each on 16 vCPUs (AMD EPYC).", "r²SCAN+rVV10 single point of a slab in our DFT code, 2 runs (178 atoms): 559 to 1,000 s each on 60 vCPUs (AMD EPYC).", "r²SCAN+rVV10 relaxation of a slab in our DFT code, 3 runs (52 to 126 atoms): 947 to 4,101 s each on 16 vCPUs (AMD EPYC).", "r²SCAN+rVV10 single point of a slab in our DFT code (52 atoms): 249 s on 16 vCPUs (AMD EPYC).", "r²SCAN+rVV10 single point of a slab in our DFT code, 2 runs (126 atoms): 1,968 to 2,704 s each on 60 vCPUs (Intel Xeon).", "r²SCAN+rVV10 single point of a slab in our DFT code, with no result as it stopped with an error, 4 runs: 498 to 755 s each on 16 vCPUs (AMD EPYC)."]}